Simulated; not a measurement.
{"formula": "BaTm2ZnO5", "space_group": "Pnma", "property": "the electronic and static permittivities, Born charges and optical vibrations at Γ", "method": {"name": "the dielectric response, starting from the crystal as relaxed in PBEsol", "program": "our DFT code", "run_in": "PBEsol", "as_run": ["Our DFT code calculated the response to a field and the vibrations at Γ by perturbation theory in PBEsol, for the relaxed crystal."], "by_quantity": ["birefringence: PBEsol, of the electrons alone, at long wavelengths; in size", "refractive index: PBEsol, of the electrons alone, at long wavelengths"], "in_general": "Perturbation theory gives the electronic permittivity and, except in most magnets, the Born charges. Where it can't take the ground state's functional, another stands in. Harmonic vibrations give the ions' part. Against measurements, r²SCAN's electronic permittivity was typically 5% off (HSE06's 2%), at worst 31% high or 66% low, and the top frequency 3%. Across 120 crystals, r²SCAN's static permittivity was typically 4% off below 20, and 21% above. Our DFT code gives the electrons' response and force constants. A repeat uses VASP. Our own scripts take slopes where runs give only forces or Berry phases, impose symmetry and sum rules, find the modes, and apply Gonze and Lee's formulas.", "caveats": ["Our PAW files hold the 4f electrons of Tm in the core, as those of a trivalent ion, so its 4f moments and levels are left out unless a method treats that shell by name."]}, "notes": ["Our DFT code calculated the response to a field and the vibrations at Γ by perturbation theory in PBEsol, for the relaxed crystal."], "values": {"electronic_permittivity": 4.58, "static_permittivity": 19.5, "refractive_index": 2.141, "birefringence": 0.021, "lowest_optical_vibration_at_Γ_in_cm⁻¹": 54, "highest_vibration_at_Γ_without_the_longitudinal_shift_in_cm⁻¹": 611, "highest_vibration_at_Γ_with_the_longitudinal_shift_in_cm⁻¹": 611}, "structure": {"cell": {"a": 12.102, "b": 5.609, "c": 6.934}, "sites": [["Ba", "4c", 0.1009, 0.25, 0.0779], ["Tm", "4c", 0.2079, 0.25, 0.6209], ["Tm", "4c", 0.4254, 0.25, 0.9015], ["Zn", "4c", 0.3492, 0.25, 0.3091], ["O", "4c", 0.3988, 0.25, 0.5789], ["O", "8d", 0.0654, 0.5001, 0.6639], ["O", "8d", 0.2243, 0.5008, 0.3616]], "relaxed_in": "PBEsol", "starting_structure": "a measured one from the Crystallography Open Database"}, "notes_on_the_results": {"notes": ["Electronic permittivity ε∞, with the ions held: 4.62 along a, 4.59 along b and 4.54 along c, with a mean of 4.58. Well below the gap and above the vibrations, the mean gives a refractive index of 2.141, and the birefringence is 0.021.", "Born charges in e, as means over directions, with their range over an element's sites: Ba +2.82, Tm +3.67 to +3.80, Zn +2.04, O −2.50 to −2.42.", "Static permittivity, with the ions free and the cell held: 18.5 along a, 21.1 along b and 19.1 along c, with a mean of 19.5. Of the 15.0 that the ions add to the mean, 1.93 comes from the vibration at 219 cm⁻¹ (kinetic energy 88% O and 11% Zn), 1.90 from that at 273 cm⁻¹ (79% O and 13% Tm) and 1.81 from that at 294 cm⁻¹ (79% O and 16% Zn). The lowest vibration that adds 0.1 or more is at 73 cm⁻¹ (69% Ba and 26% Tm), and adds 0.16. The polar vibrations' mean frequency, weighted by what each adds and taken over inverse squares, is 167 cm⁻¹.", "Optical vibrations at Γ, without the longitudinal shift, run from 54 to 611 cm⁻¹, and number 105. The lowest one's kinetic energy is 54% Tm, 21% Ba and 17% O, and the highest one's 99% O. With the field that a long polar wave brings, the polar vibrations reach 609 cm⁻¹ at most, so the highest frequency is still the 611 of one that isn't polar."]}, "run_times": {"this_calculation": ["Our DFT code, PBEsol DFPT Γ-point phonons, permittivity and Born charges with their ground state (36 atoms, 24 k-points, 192-point k-mesh for the field's response in a reduced basis): 23 min on 16 vCPUs (Intel Xeon)."]}}